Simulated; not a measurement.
{"formula": "La2Ni4Al5", "space_group": "Fmmm", "property": "Bader charges", "method": {"name": "r²SCAN, with Bader's analysis of the density", "program": "our DFT code", "known_error": "In our tests on over 100 crystals, our DFT code's and VASP's mean charges of an element differed by 0.01 e in the median, and by about 0.3 e at most, in perchlorates, where our DFT code's match a calculation with all the electrons."}, "notes": ["Sites are numbered by element in the order of the structure's list, and are given only where an element's atoms differ by 0.05 e or more.", "A Bader charge is not an oxidation state: in a salt it's usually smaller, and in an alloy it also counts how the atoms share the space.", "Our own script averages the atoms' charges, and gives any maximum of the density on a bond between two like atoms of a non-metal or metalloid to those atoms.", "Electrons between the atoms, as in an electride, count as an atom's unless the density has a maximum there."], "values": {"mean_charges_e": {"La": 1.41, "Ni": -1.96, "Al": 1.0}, "charges_of_unlike_sites_e": {"Al1": 1.0, "Al2": 0.76, "Al3": 1.24}, "mean_basin_volumes_Å3": {"La": 21.9, "Ni": 22.5, "Al": 11.7}}, "structure": {"cell": {"a": 5.361, "b": 9.505, "c": 15.101}, "sites": [["La", "8i", 0, 0, 0.3629], ["Ni", "16m", 0, 0.1544, 0.1304], ["Al", "4a", 0, 0, 0], ["Al", "8e", 0.25, 0.25, 0], ["Al", "8f", 0.25, 0.25, 0.25]], "relaxed_in": "r²SCAN", "starting_structure": "a calculated one from the Alexandria database"}, "ground_state": {"method": "r²SCAN", "program": "our DFT code", "energy_above_hull_meV_per_atom": 97, "magnetic_order": "none"}, "run_times": {"this_property": ["Our DFT code, r²SCAN single point with Bader charges (11 atoms, 480 k-points): 52 s on 4 vCPUs (AMD EPYC)."]}}